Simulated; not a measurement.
{"formula": "SiH", "space_group": "P-3m1", "property": "quasiparticle band gap", "method": {"name": "G₀W₀ from r²SCAN, without phonons or spin–orbit coupling", "program": "dft", "known_error": "In our tests on 44 semiconductors without heavy atoms, none an oxide, G₀W₀ from r²SCAN missed the measured band gap by 0.15 eV on average, and was more often too wide."}, "notes": ["Excitons absorb light below this gap: by some tens of meV in a covalent semiconductor, by up to several tenths of an eV in an oxide, and by 1 to 4 eV where molecular ions or separate groups, such as NO₂⁻ or VO₄³⁻, hold them.", "The DFT code gives the quasiparticle levels, and our own scripts extrapolate them in plane waves and k-points and interpolate them onto a denser mesh of k-points.", "Coordinates of k are in the reciprocal axes of the conventional cell."], "caution": "Some of these results are doubtful; see the notes after them.", "structure": {"cell": {"a": 3.869, "c": 4.992}, "sites": [["Si", "2d", "1/3", "2/3", 0.0717], ["H", "2d", "1/3", "2/3", 0.3706]], "relaxed_in": "r²SCAN+rVV10", "starting_structure": "a measured one from the Crystallography Open Database"}, "values": {"band_gap_eV": 3.26, "gap_type": "indirect", "valence_top_at": "A", "conduction_bottom_at": "near k = (0, 0.43, 0.15)", "least_direct_gap_eV": 3.45, "least_direct_gap_at": "Γ", "numerical_error_eV": 0.06, "quasiparticle_weight_at_valence_top": 0.77, "quasiparticle_weight_at_conduction_bottom": 0.79, "gap_between_the_same_states_in_r²SCAN_eV": 2.26, "gap_between_the_same_states_with_bare_exchange_eV": 7.7}, "ground_state": {"method": "r²SCAN+rVV10", "program": "dft", "energy_above_hull_meV_per_atom": 49, "band_gap_eV": 2.22, "magnetic_order": "none"}, "notes_on_the_results": {"notes": ["Those differ slightly, which adds to the error of any difference between the runs, and can by itself fail a check.", "G₀W₀ starts from r²SCAN without rVV10, whose gap on this structure is 2.26 eV.", "On 144 k-points, with the screening and the empty bands cut off at 100 eV, G₀W₀'s gap is an unconverged 3.09 eV. Extrapolating the mesh, from 64 and 144 points, changes that by +0.01 eV. Extrapolating the basis, by runs with harder PAW files and cutoffs of up to 400 eV on a coarser mesh, and by a remainder that is fitted to higher cutoffs in small cells, changes it by +0.16 eV. An edge lies between the mesh's points, where the correction is interpolated. The numerical error is about ±0.06 eV, mostly from the basis.", "The remaining notes are on the crystal's structure and ground state.", "Its volume ends 6% smaller and its cell's c ends 8% shorter than in the measured structure from which it began. The calculation leaves out thermal and zero-point expansion."]}, "run_times": {"this_property": ["G₀W₀@r²SCAN quasiparticle energies with their ground state, 3 runs (4 atoms, 152 bands, 100 eV screening cutoff): from 5 s (2×2×2 k-mesh) to 15 s (144 k-points) on 4 vCPUs (Intel Xeon), summing to 28 s.", "G₀W₀@r²SCAN quasiparticle energies with their ground state, 3 runs (4 atoms, 2×2×2 k-mesh): from 11 s (316 bands, 165 eV screening cutoff) to 4.1 min (1,181 bands, 400 eV screening cutoff) on 4 vCPUs (Intel Xeon), summing to 5.0 min.", "r²SCAN+rVV10 single point with band energies (4 atoms, 144 k-points, bands at 27 k-points): 4 s on 4 vCPUs (Intel Xeon).", "Together these used 22 vCPU-minutes."]}}